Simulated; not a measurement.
{"material": "AlN with Sc on 50% of the cation sites, as a (0001) film at -3% biaxial strain", "series": ["AlN with n Sc on cation sites, in a cell of 48 formula units, as a film at -3% strain: the number n changes", "AlN with 24 Sc on cation sites, in a cell of 48 formula units, as a film: the strain changes"], "method": "Plane-wave PAW DFT in our DFT code, with static nuclei, in a neutral periodic cell of 48 formula units, Al24Sc24N48. Structures were searched with the learned potential PET-MAD, which also proposed the steps, and relaxed on r²SCAN+rVV10's forces at the k-point (¼, ¼, ¼). Values in r²SCAN, PBEsol and LDA are each relaxed again in that functional, on its own lattice, and HSE06's are single points on the r²SCAN+rVV10 structures. Energies, gaps and charges are taken on four k-points that include Γ, after a search for lower electronic states, which also tries spin in the main method, and in the others if the gap is narrow. A gap is between the last filled and the first empty level there, a defect's included. The smooth cutoff is centred at 570 eV, or 510 eV in HSE06. The film is a bulk cell with no surfaces, whose plane is held at this strain from the same composition's stress-free wurtzite phase (positive is tensile). Its height is free. The cations are in one fixed quasi-random arrangement. Coordinations are Hoppe's effective ones, with their weighted bond lengths. The dopants' and vacancies' sites aren't searched again in the reversed state, so it can differ in energy. Uniform reversal is a climbing elastic band on which the columns of atoms along c are held in step. The atoms are otherwise free. A barrier is its top over the starting state. That top wasn't tested for a second unstable direction, so a lower way may lie beside it. The polarisation is half the charge that a reversal moves along c, by Berry phases. Those phases, and the images' and the reversed state's energies, are at (¼, ¼, ¼). The steepest slope is the field along c at which the band's own path would run downhill throughout. Nothing is relaxed in a field, so it only estimates the intrinsic coercive field. Real films switch by nuclei and moving walls, at lower fields. The free path holds no atoms, and its barrier depends on the cell's size. It was searched with PET-MAD, on which its way between the saddles rests. The other methods have only the saddle that is highest in the main one.", "known_errors": ["The checks against measurements give mean differences, for r²SCAN+rVV10 unless another method is named. Our marks were set beforehand. A value's is in brackets, and changes between compositions or stresses have to be within 50% of their size, with 80% going the right way.", "The polarisation, against the remanent one of AlScN, AlBN, AlYN, AlGdN, GaScN and ZnMgO films: 7% off on 15 values (mark 10%); the changes are 37% off; 6 of 6 go the right way. This met our marks.", "The steepest slope of a uniform reversal's energy against its polarisation, in stress-free cells, against alloy films' coercive fields: 4.0 times as large on 9 values (mark 50%). This missed our marks. In clamped AlScN it's 6 times. Films switch by nuclei and moving walls.", "That slope's relative changes, against those of coercive fields: the changes are 39% off; 12 of 14 go the right way. This met our marks.", "Barriers have no measured values. Other dopants weren't checked, nor the effects of vacancies.", "VASP's r²SCAN+rVV10 differs by 1% on 6 barriers (of 228 meV per formula unit on average).", "In undoped crystals, on 24 barriers (of 409 meV per formula unit on average), the differences from the RPA are 3% for r²SCAN+rVV10, 4% for r²SCAN, 8% for PBEsol, 4% for LDA and 2% for HSE06.", "The free path is searched twice, the second time harder, and the lower sound one is kept. ", "Our DFT code warns that the Berry phases' mesh is coarse, but 2×2×4 k-points changed 7 polarisations by 0.2% at most.", "Another quasi-random arrangement of the dopants changed 12 uniform barriers by 4% on average, and 19 meV per formula unit at most."], "doubts": ["Some of these results are doubtful; see the notes after them."], "starting_state": {"r²SCAN+rVV10": {"a_A": 3.283, "c_A": 5.102, "c_over_a": 1.554, "mean_u": 0.3929, "least_and_most_buckling_of_a_column_A": [0.41, 0.67], "volume_per_cation_site_A3": 23.81, "by_element": {"Al": {"coordination": 4.0, "bond_A": 1.9, "bader_charge_e": 2.49}, "Sc": {"coordination": 4.0, "bond_A": 2.068, "bader_charge_e": 1.87}, "N": {"coordination": 3.8, "bond_A": 1.965, "bader_charge_e": -2.18}}, "mean_stress_in_the_plane_GPa": -5.5}, "gap_eV": {"r²SCAN+rVV10": 3.61, "HSE06": 4.52}}, "uniform_reversal": {"by the layered hexagonal structure": {"motion": "Each buckled layer flattens, and buckles the other way.", "barrier_meV_per_formula_unit": {"r²SCAN+rVV10": 249.6, "r²SCAN": 284.7, "HSE06": 250.3}, "polarisation_uC_per_cm2": {"r²SCAN+rVV10": 110.0, "r²SCAN": 112.9}, "steepest_slope_as_a_field_there_and_back_MV_per_cm": {"r²SCAN+rVV10": [22.4, 22.0], "r²SCAN": [24.6, 24.1]}, "reversed_state's_energy_meV_per_formula_unit": {"r²SCAN+rVV10": 2.5, "r²SCAN": 2.4}, "r²SCAN+rVV10": {"anions'_mean_travel_against_the_cations_A": 1.094, "effective_charge_of_an_anion_over_that_travel_e": -2.99, "images": {"charge_switched_uC_per_cm2": [0.0, 5.0, 13.9, 27.9, 49.5, 77.7, 109.7, 141.0, 169.0, 190.7, 205.5, 214.7, 220.0], "energy_meV_per_formula_unit": [0.0, 8.0, 33.9, 80.0, 148.4, 217.9, 248.8, 219.2, 151.7, 84.7, 36.7, 10.5, 2.5], "largest_force_left_eV_per_A": 0.03}}, "top": {"r²SCAN+rVV10": {"a_A": 3.283, "c_A": 4.575, "c_over_a": 1.394, "mean_u": 0.4999, "least_and_most_buckling_of_a_column_A": [-0.01, 0.01], "volume_per_cation_site_A3": 21.36, "by_element": {"Al": {"coordination": 3.3, "bond_A": 1.836, "bader_charge_e": 2.51}, "Sc": {"coordination": 4.2, "bond_A": 2.036, "bader_charge_e": 1.85}, "N": {"coordination": 3.5, "bond_A": 1.917, "bader_charge_e": -2.18}}, "mean_stress_in_the_plane_GPa": -32.8}, "gap_eV": {"r²SCAN+rVV10": 1.3, "HSE06": 2.02}}}}, "lowest_free_path_found": {"search": "PET-MAD relaxed 10 paths, towards 1 reversed state. The one that was kept, by its r²SCAN+rVV10 top, began as the route by the layered hexagonal structure, taken by single columns. It has 20 high summits in PET-MAD, of which r²SCAN+rVV10 refined 1.", "barrier_meV_per_formula_unit": {"r²SCAN+rVV10": 64.9, "r²SCAN": 62.8, "HSE06": 59.9}, "r²SCAN+rVV10": {"barrier_eV_per_cell": 3.12, "barrier_over_the_lowest_uniform_one": 0.26, "columns_at_the_top": {"under a fifth of the way": 9, "on their way": 1, "over four fifths of the way": 14}}, "top": {"r²SCAN+rVV10": {"a_A": 3.283, "c_A": 5.156, "c_over_a": 1.57, "mean_u": 0.5212, "least_and_most_buckling_of_a_column_A": [-0.71, 0.69], "volume_per_cation_site_A3": 24.06, "by_element": {"Al": {"coordination": 3.9, "bond_A": 1.89, "bader_charge_e": 2.49}, "Sc": {"coordination": 4.0, "bond_A": 2.067, "bader_charge_e": 1.88}, "N": {"coordination": 3.7, "bond_A": 1.957, "bader_charge_e": -2.19}}, "mean_stress_in_the_plane_GPa": -7.0}, "gap_eV": {"r²SCAN+rVV10": 3.06, "HSE06": 3.92}}}, "changes": {"from": "AlN with Sc on 50% of the cation sites, as a (0001) film at 0% biaxial strain", "the barrier to uniform reversal by the layered hexagonal structure, in meV per formula unit": {"r²SCAN+rVV10": 172.8, "r²SCAN": 184.1, "HSE06": 173.3, "methods_agree_on_the_sign": "yes among these, but the wurtzite phase isn't kept in PBEsol and LDA", "note": "The other case's record lists a doubt on this."}, "the barrier on the lowest free path found, in meV per formula unit": {"r²SCAN+rVV10": 27.1, "r²SCAN": 20.4, "HSE06": 23.5, "methods_agree_on_the_sign": "yes among these, but the wurtzite phase isn't kept in PBEsol and LDA", "note": "The other case's record lists a doubt on this."}, "the polarisation that reverses by the layered hexagonal structure, in μC/cm²": {"r²SCAN+rVV10": 29.8, "r²SCAN": 26.5, "methods_agree_on_the_sign": "yes among these, but the wurtzite phase isn't kept in PBEsol and LDA", "note": "The other case's record lists a doubt on this."}}, "r²SCAN+rVV10_structure_at_the_top_by_the_layered_hexagonal_structure": {"cell_A": [[9.849, 0.0, 0.0], [0.0, 11.373, 0.0], [0.0, 0.0, 9.151]], "fractional_positions": {"Al": "0.0127 0.0114 0.9658; 0.1577 0.2427 0.9655; 0.0060 0.0053 0.4788; 0.1588 0.2466 0.4803; 0.9910 0.1752 0.7151; 0.1463 0.4125 0.7197; 0.9940 0.6646 0.2285; 0.9843 0.4937 0.4724; 0.9883 0.6554 0.7153; 0.3432 0.1764 0.2243; 0.4920 0.4183 0.2267; 0.5100 0.2549 0.4781; 0.5186 0.9182 0.2265; 0.5210 0.9168 0.7206; 0.8330 0.2469 0.9737; 0.6888 0.9982 0.4771; 0.8294 0.2483 0.4742; 0.6742 0.1630 0.7229; 0.8263 0.4117 0.7164; 0.6639 0.4970 0.9682; 0.8485 0.9074 0.2275; 0.6677 0.4996 0.4790; 0.8306 0.7456 0.4753; 0.6674 0.6639 0.7216", "Sc": "0.9969 0.1612 0.2287; 0.1526 0.4046 0.2258; 0.9833 0.4901 0.9698; 0.1463 0.7636 0.9732; 0.1827 0.9307 0.2258; 0.1453 0.7564 0.4727; 0.1802 0.9288 0.7204; 0.3574 0.0120 0.9730; 0.5100 0.2584 0.9737; 0.3594 0.0150 0.4734; 0.3351 0.1805 0.7222; 0.5020 0.4224 0.7199; 0.3173 0.4930 0.9715; 0.4956 0.7453 0.9693; 0.3207 0.6655 0.2244; 0.3209 0.4874 0.4743; 0.4998 0.7504 0.4776; 0.3181 0.6672 0.7220; 0.6936 0.9955 0.9723; 0.6605 0.1570 0.2300; 0.8169 0.4160 0.2286; 0.8315 0.7460 0.9713; 0.6631 0.6676 0.2261; 0.8532 0.9111 0.7173", "N": "0.9990 0.9914 0.2307; 0.1768 0.2315 0.2298; 0.9930 0.1671 0.4741; 0.1383 0.4062 0.4688; 0.0112 0.0196 0.7142; 0.1477 0.2548 0.7159; 0.9942 0.1692 0.9700; 0.1500 0.3978 0.9762; 0.9880 0.5081 0.2231; 0.1457 0.7559 0.2265; 0.9812 0.6530 0.4782; 0.1754 0.9356 0.4730; 0.9875 0.4934 0.7204; 0.1377 0.7542 0.7193; 0.9957 0.6578 0.9659; 0.1757 0.9403 0.9735; 0.3736 0.0180 0.2257; 0.4960 0.2613 0.2251; 0.3373 0.1928 0.4810; 0.5099 0.4153 0.4802; 0.3651 0.0044 0.7216; 0.5218 0.2497 0.7256; 0.3266 0.1846 0.9658; 0.5018 0.4301 0.9664; 0.3294 0.4896 0.2260; 0.4888 0.7623 0.2253; 0.3185 0.6648 0.4758; 0.5303 0.9211 0.4808; 0.3080 0.4897 0.7202; 0.5074 0.7504 0.7213; 0.3141 0.6683 0.9698; 0.5212 0.9138 0.9658; 0.6866 0.9805 0.2275; 0.8267 0.2466 0.2315; 0.6675 0.1618 0.4745; 0.8242 0.4109 0.4750; 0.6795 0.0026 0.7216; 0.8295 0.2507 0.7154; 0.6791 0.1652 0.9757; 0.8086 0.4025 0.9699; 0.6446 0.4979 0.2301; 0.8419 0.7505 0.2267; 0.6739 0.6605 0.4709; 0.8502 0.9104 0.4778; 0.6783 0.5061 0.7166; 0.8288 0.7359 0.7201; 0.6636 0.6525 0.9754; 0.8721 0.9150 0.9686"}}, "notes_on_the_results": {"doubts": ["In PBEsol the stress-free wurtzite phase wasn't kept, so it has no film.", "In LDA the stress-free wurtzite phase wasn't kept, so it has no film."]}, "run_times": ["one route's r²SCAN+rVV10 relaxations and elastic bands in our DFT code, with starts and steps from PET-MAD (96 atoms): 916 s on 8 vCPUs (AMD EPYC).", "a search for paths with PET-MAD, and its r²SCAN+rVV10 saddles in our DFT code, 2 runs (96 atoms): 1,975 to 5,049 s each on 16 vCPUs (AMD EPYC).", "r²SCAN+rVV10 single points in our DFT code, with a search for lower electronic states and Bader charges (96 atoms): 342 s on 16 vCPUs (AMD EPYC).", "the phases, bands and saddle relaxed again in r²SCAN, in our DFT code, with steps from PET-MAD (96 atoms): 667 s on 8 vCPUs (AMD EPYC).", "r²SCAN single points in our DFT code, with a search for lower electronic states (96 atoms): 148 s on 16 vCPUs (AMD EPYC).", "the phases, bands and saddle relaxed again in PBEsol, in our DFT code, with steps from PET-MAD (96 atoms): 116 s on 8 vCPUs (AMD EPYC).", "the phases, bands and saddle relaxed again in LDA, in our DFT code, with steps from PET-MAD (96 atoms): 109 s on 8 vCPUs (AMD EPYC).", "HSE06 single points in our DFT code, with a search for lower electronic states (96 atoms): 65 s on one H200.", "r²SCAN+rVV10 single points in our DFT code, with a search for lower electronic states and Berry phases (96 atoms): 318 s on 16 vCPUs (AMD EPYC).", "r²SCAN single points in our DFT code, with a search for lower electronic states and Berry phases (96 atoms): 274 s on 16 vCPUs (AMD EPYC)."]}